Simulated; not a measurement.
{"property": "adsorption energy beyond DFT", "adsorbate": "HCl", "adsorbate_name": "hydrogen chloride", "adsorbate_formula": "HCl", "surface": "bare Ir(111)", "series": ["Adsorption of the hydrides of Si, P, S and Cl on bare Ir(111), changing the element", "Adsorption of the hydrogen halides on bare Ir(111), changing the halogen", "Adsorption of chlorinating gases on bare Ir(111), changing the gas", "Adsorption of HCl on the close-packed faces of bare metals, changing the metal"], "definition": "The energy of the slab with one adsorbate, less those of the relaxed clean slab and the free adsorbate, so that a negative one means binding. It has no zero-point, thermal or spin–orbit term.", "slab": "The slab was cut from the bulk crystal, with 4 atomic layers. The lowest 2 are held at the bulk's places. Its cell has 64 Ir, and one adsorbate on one side, which is 0.98 per nm².", "structures": "A value beyond DFT is from single points on r²SCAN+rVV10's lattice and structures, and not at its own minimum. The structure with the adsorbate is the lowest found in which it stays whole, from poses that learned potentials proposed. Its Cl is bonded to 1 Ir of the surface.", "methods": {"RPA": "Exact exchange and the RPA's correlation on PBEsol's orbitals, with PAW, cutoffs of 570 eV for the orbitals and 200 eV for the response, and the DFT code's own corrections for that cutoff and for the mesh. It takes the whole slab, without spin, in a cell 22 Å high, with a shifted 2×2 mesh, and the free adsorbate in a box. The slab has Fermi–Dirac smearing of 0.1 eV.", "the functionals": "Plane-wave PAW DFT, with a dipole correction and Gaussian smearing of 0.2 eV, extrapolated to none. r²SCAN+rVV10 relaxed the slabs at a cutoff of 570 eV with a shifted 2×2 mesh, and their energies are single points with a shifted 3×3 mesh. rev-vdW-DF2, vdW-DF2 and RPBE each relaxed the lowest structure and its references again, with no search of its own (so a looser form may be lower in it) and with the slab scaled to its own lattice, at 510 eV (570 for vdW-DF2). The free adsorbate is in a box, at Γ with 0.01 eV of smearing. The DFT code's cutoffs are the middle of a smooth edge, and its single points have its search for lower electronic states. The slab's runs have no spin."}, "known_errors": {"beyond DFT": "This sort of face and adsorbate is unchecked against measurements. Against 16 measured energies of NH₃ and small organic molecules on Cu, Ag, Au and Pt, RPA erred by 0.12 eV (18%) on average, and missed our marks for changes between like cases; r²SCAN+rVV10 erred by 0.22 eV (31%) in the same cases. In tests of convergence alone, a finer mesh or a higher response cutoff moved the RPA by 0.01 eV (1%) on average.", "the functionals": "Against 16 measured energies of NH₃ and small organic molecules on Cu, Ag, Au and Pt, r²SCAN+rVV10 failed our check. It missed them by 0.22 eV on average (31% of their mean), always binding too strongly, and changes between like cases by 0.22 eV (42%). The other methods' errors in the energies were 11% in rev-vdW-DF2, 34% in vdW-DF2 and 55% in RPBE (4 cases). None of those adsorbates had Cl. Against the RPA on its own structures, on Cu, Ru, Mo and TiN, r²SCAN+rVV10 bound molecules more strongly by 0.42 eV on average (44%, in 38 cases), and atoms and radicals by 0.45 eV (12%, in 17). rev-vdW-DF2 did so by 21% and 13%. In 70 random cases, two searches that were at least as thorough as this one differed by over 0.05 eV in five (by up to 1.2 eV, or about 50%), and in a sixth only one of them found a minimum with the molecule whole. So a lower structure is missed in a few per cent or more. In 25 cases, 1.3 to 2 times the area moved the energy by 0.02 eV on average (1%), and 0.19 at most. On ten metallic faces two more held layers moved CO's and O's energies by 0.06 eV on average (2%), and by 0.13 at most. "}, "notes": ["In r²SCAN+rVV10 the search also met a lower product of a reaction, so the whole adsorbate is at best metastable."], "adsorption_energy_eV": {"RPA": -0.11, "r²SCAN+rVV10": -0.34, "rev-vdW-DF2": -0.24, "vdW-DF2": -0.17, "RPBE": -0.02}, "agreement": "All the methods agree on the sign.", "structure": {"about": "In Å, from the slab's nearest atom, with z along the outward normal.", "cell_ang": [[10.844, 0.0, 0.0], [-5.422, 9.391, 0.0], [0.0, 0.0, 24.0]], "adsorbate": ["Cl -0.04 0.02 2.63", "H -1.16 0.67 2.70"], "nearest_atoms_of_the_slab": ["Ir 0.00 0.00 0.00", "Ir -2.73 0.00 -0.05", "Ir -1.37 2.37 -0.05", "Ir 1.36 2.37 -0.06", "Ir -1.37 -2.36 -0.06", "Ir 2.73 0.00 -0.05", "Ir 1.36 -2.36 -0.05", "Ir -4.07 2.35 -0.05", "Ir -1.36 0.78 -2.21", "Ir -4.07 -2.35 -0.05"]}, "run_times": ["the RPA on PBEsol's orbitals, in the DFT code, 3 runs (2 to 66 atoms): 21 to 178 s each on one H200."]}